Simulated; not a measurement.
{"material": "amorphous Si₆₇Ti₂₀Li₁₃ oxide", "nominal_atomic_percent": {"Li": 4.63, "O": 64.35, "Si": 23.89, "Ti": 7.13}, "how_its_cells_were_made": "The learned potential PET-MAD-S 1.6 cooled 6 melts of about 99 atoms (starting temperature 4100 to 4500 K) at 110 to 120 K/ps, with its pressure corrected to DFT's, to 45% of their starting temperature, and then to 300 K in a few ps. VASP, in r²SCAN+rVV10 without spin, then relaxed each glass's atoms and volume at 0 K. Springs kept the hot anions from pairing. So fast a quench leaves more disorder than a real glass has, and the composition may really crystallise or unmix.", "cells": 6, "density": {"method": "The volume that VASP's r²SCAN+rVV10 gave after the learned potential's quench.", "known_error": "It was 4% from the measured density (root mean square) in 45 oxide glasses and dense films.", "g_per_cm3": 2.49}, "thermal_conductivity": {"method": "Calculated by the harmonic theory of Allen and Feldman, in r²SCAN+rVV10 without spin, by our plane-wave PAW DFT code. That relaxed each cell's atoms again at its volume, to 0.003 eV/Å, and found its force constants by perturbation theory, at 500 eV and Γ. They were interpolated to 4×4×4 wavevectors, with the long-ranged forces of the Born charges. A mode's diffusivity sums its couplings to the others by the heat flux, and we gave that sum's delta function a Gaussian's standard deviation of 1.4 to 1.5 meV, which is four spacings of the lower half of the modes. The modes have Bose–Einstein statistics, and the structure is frozen at every temperature. Anharmonicity, the long free paths of sound waves, any electrons' heat and a film's interfaces are left out.", "known_error": "It usually reads low, and it failed its check on films. For about 55 bulk oxide glasses at room temperature, it gave a median 0.8 of the measured value, and 0.65 to 1.1 for eight in ten. About a quarter of those were measured as diffusivities, which we multiplied by our own heat capacities. For 19 oxide and nitride films the median was 0.8 too, but that range was 0.5 to 1.6, and it predicted the changes between one laboratory's films no better than assuming none. In–Zn and In–Ga–Zn oxides read 0.45 to 0.75, and no oxide of Hf or Zr could be checked. Other temperatures are nearly unchecked, and the cold values can be much lower still, as Si₃N₄'s was at 100 K.", "numerical_tests": "In tests on three to fourteen oxide cells each, other k-points, a higher cutoff or HSE06 moved the value at 300 K by under 2%. Twice the atoms moved Al₂O₃'s by 2%, and SiO₂'s by −1 ± 8%. VASP's force constants, with our own sum, agreed within 3% in two cells.", "cautions": ["Some of these results are doubtful; see the notes after them."], "at_300_k_w_per_m_k": 0.898, "its_standard_error_over_the_cells": 0.03, "by_cell_at_300_k_w_per_m_k": {"1": 0.841, "2": 0.859, "3": 0.916, "4": 0.828, "5": 0.959, "6": 0.986}, "thermal_diffusivity_at_300_k_mm2_per_s": 0.477, "by_temperature_w_per_m_k": {"100 K": 0.457, "150 K": 0.629, "200 K": 0.748, "250 K": 0.834, "300 K": 0.898, "400 K": 0.986, "500 K": 1.04, "600 K": 1.08}, "notes_on_the_results": {"cautions": ["In cell 4, some interpolated modes away from Γ are imaginary, and are left out."]}}, "minimum_thermal_conductivity": {"method": "Cahill and Pohl's formula, for comparison, with the speeds of sound from Voigt's averages of VASP's r²SCAN+rVV10 elastic constants. For those a learned potential proposed how the ions follow a strain.", "known_error": "For about 75 oxides and nitrides, the value at 300 K was a median 1.0 times the measured one, and 0.7 to 1.6 for eight in ten. Such cells' Young's moduli average about a fifth under the measured ones, so the speeds are probably a tenth low.", "longitudinal_and_transverse_speeds_km_per_s": [5.33, 3.2], "at_300_k_w_per_m_k": 1.0, "at_high_temperature_w_per_m_k": 1.1}, "thermodynamics": {"method": "Our harmonic sums over the same r²SCAN+rVV10 modes of our DFT code, at constant volume.", "known_error": "They weren't checked against measurements. They leave out anharmonicity, expansion, the glass transition and the configurational entropy.", "heat_capacity_j_per_g_k": {"100 K": 0.277, "150 K": 0.433, "200 K": 0.562, "250 K": 0.668, "300 K": 0.756, "400 K": 0.885, "500 K": 0.971, "600 K": 1.03}, "vibrational_entropy_at_300_k_j_per_k_and_mole_of_atoms": 15.2, "zero_point_energy_mev_per_atom": 95.9}, "vibrations": {"method": "Our sums over the same harmonic r²SCAN+rVV10 modes and Allen–Feldman diffusivities of our DFT code, with the cells pooled. A participation ratio is 1 where all atoms share a mode's energy equally.", "known_error": "They weren't checked against measurements. In four cells of various glasses, VASP's wavenumbers agreed within about 5 cm⁻¹ (root mean square). So small a cell describes the lowest band poorly, and overstates a localised mode's participation ratio.", "columns": ["per cent of the modes", "their mean diffusivity in mm²/s", "per cent of the conductivity at 300 K", "their mean participation ratio at Γ", "per cent of the infrared intensity at Γ, by the Born charges of every cell"], "by_wavenumber_per_cm": {"0 to 100": [6.5, 0.886, 19.0, 0.47, 0.2], "100 to 200": [12.6, 0.694, 28.1, 0.46, 0.9], "200 to 300": [13.3, 0.514, 20.3, 0.45, 2.3], "300 to 400": [13.8, 0.381, 14.0, 0.45, 6.5], "400 to 500": [11.2, 0.305, 7.9, 0.42, 10.1], "500 to 600": [6.8, 0.279, 3.7, 0.32, 5.9], "600 to 700": [6.2, 0.25, 2.5, 0.29, 6.3], "700 to 800": [6.2, 0.209, 1.6, 0.26, 7.6], "800 to 900": [4.9, 0.126, 0.6, 0.15, 9.7], "900 to 1000": [5.3, 0.176, 0.7, 0.15, 21.4], "1000 to 1100": [7.1, 0.228, 0.9, 0.2, 19.2], "1100 to 1200": [5.1, 0.256, 0.5, 0.16, 8.3], "1200 to 1300": [1.0, 0.183, 0.1, 0.07, 1.7]}}, "dielectric_response": {"method": "Perturbation theory in r²SCAN+rVV10 by our DFT code, on a shifted 2×2×2 mesh, with the ions' part from the harmonic modes at Γ. One soft mode can dominate that part in a cell, so these are medians over every cell.", "known_error": "These weren't themselves checked against measurements. In 356 oxide cells both constants were a median 2% above those of a method in VASP, whose static constant erred by about 25% against measured oxides. That one was 1.6 to 1.8 times too high for five of nine films with much La or Zr, and only 0.4 to 0.6 of the four highest measured constants, those of Nb₂O₅, SrTa₂O₆, LaLuO₃ and a bismuth borate.", "electronic_dielectric_constant": 2.63, "static_dielectric_constant": 6.16, "mean_born_charges_e": {"Li": 1.1, "O": -1.78, "Si": 3.4, "Ti": 3.96}}, "run_times": ["r²SCAN+rVV10 relaxation, perturbation theory with a field and Allen–Feldman sums in our DFT code, 6 runs (96 to 102 atoms): 349 to 555 s each on 16 vCPUs (AMD EPYC, Intel Xeon)."]}